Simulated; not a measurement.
{"formula": "(NH4)2NaCrF6", "space_group": "Fm-3m", "property": "infrared spectrum", "method": {"name": "r²SCAN+U (U = 1 eV on Cr), from the harmonic vibrations at Γ and the Born charges, with those charges from Berry phases, and with the electronic permittivity in HSE06", "program": "dft", "known_error": "In our tests of r²SCAN on 200 measured infrared and Raman lines of 41 crystals, half of the frequencies were within 1.6% and nine in ten within 7%, soft ones worst, but no intensity was compared with a measurement; none of those tests was on a magnet."}, "notes": ["In our tests HSE06's electronic permittivity was 5% below the measured one in MnO, and 7 to 25% below PBEsol+U's in four oxides.", "Only a few kinds of bond are examined in naming a mode's motion, so it may also stretch others.", "The lines are at their harmonic, transverse frequencies, and a negative one is imaginary. Stability away from Γ wasn't calculated. Intensities are areas, averaged over directions and for a mole of the formula as it's written. A relative one has the largest as 100, and is null where symmetry forbids the line. Only the main shares of the kinetic energy are given.", "Harmonic stretches of bonds to H lie several per cent above the real ones.", "The remaining notes are on the crystal's structure and ground state.", "In our tests on five chlorides and bromides, the gap in r²SCAN with a U was up to 1.5 eV too narrow. We have tested no fluoride, whose gap may be several eV too narrow.", "r²SCAN+U can choose the wrong magnetic order, or give one to a crystal that really has none."], "caution": "Some of these results are doubtful; see the notes after them.", "values": {"infrared_active_lines": 6, "strongest_line_cm-1": null, "as_calculated_for_the_unstable_structure": {"strongest_line_cm-1": 3491, "its_intensity_km_per_mol": 3917, "total_intensity_km_per_mol": 7312, "highest_polar_longitudinal_frequency_cm-1": 3520, "lines": [{"frequency_cm-1": -320, "symmetry": "T1g", "relative_intensity": null, "raman_active": false, "kinetic_energy": "H 96%", "motion": "turns NH₄ groups"}, {"frequency_cm-1": -296, "symmetry": "T2u", "relative_intensity": null, "raman_active": false, "kinetic_energy": "H 93%", "motion": "turns NH₄ groups"}, {"frequency_cm-1": 99, "symmetry": "T1g", "relative_intensity": null, "raman_active": false, "kinetic_energy": "F 96%"}, {"frequency_cm-1": 176, "symmetry": "T1u", "relative_intensity": 26, "raman_active": false, "kinetic_energy": "N 46%, F 19%, H 15%", "motion": "shifts NH₄ groups"}, {"frequency_cm-1": 185, "symmetry": "T2g", "relative_intensity": null, "raman_active": true, "kinetic_energy": "N 76%, H 23%", "motion": "shifts NH₄ groups"}, {"frequency_cm-1": 192, "symmetry": "T1u", "relative_intensity": 0, "raman_active": false, "kinetic_energy": "Na 75%, N 18%"}, {"frequency_cm-1": 218, "symmetry": "T2u", "relative_intensity": null, "raman_active": false, "kinetic_energy": "F 93%"}, {"frequency_cm-1": 249, "symmetry": "T2g", "relative_intensity": null, "raman_active": true, "kinetic_energy": "F 99%"}, {"frequency_cm-1": 289, "symmetry": "T1u", "relative_intensity": 3, "raman_active": false, "kinetic_energy": "F 73%, Cr 25%"}, {"frequency_cm-1": 441, "symmetry": "Eg", "relative_intensity": null, "raman_active": true, "kinetic_energy": "F 100%", "motion": "stretches Cr–F"}, {"frequency_cm-1": 528, "symmetry": "T1u", "relative_intensity": 30, "raman_active": false, "kinetic_energy": "F 55%, Cr 45%", "motion": "stretches Cr–F"}, {"frequency_cm-1": 541, "symmetry": "A1g", "relative_intensity": null, "raman_active": true, "kinetic_energy": "F 100%", "motion": "stretches Cr–F"}, {"frequency_cm-1": 1414, "symmetry": "T2g", "relative_intensity": null, "raman_active": true, "kinetic_energy": "H 85%", "motion": "bends NH₄ groups"}, {"frequency_cm-1": 1435, "symmetry": "T1u", "relative_intensity": 28, "raman_active": false, "kinetic_energy": "H 84%, N 15%", "motion": "bends NH₄ groups"}, {"frequency_cm-1": 1656, "symmetry": "Eu", "relative_intensity": null, "raman_active": false, "kinetic_energy": "H 100%", "motion": "bends NH₄ groups"}, {"frequency_cm-1": 1720, "symmetry": "Eg", "relative_intensity": null, "raman_active": true, "kinetic_energy": "H 100%", "motion": "bends NH₄ groups"}, {"frequency_cm-1": 3406, "symmetry": "A2u", "relative_intensity": null, "raman_active": false, "kinetic_energy": "H 100%", "motion": "stretches N–H symmetrically"}, {"frequency_cm-1": 3413, "symmetry": "A1g", "relative_intensity": null, "raman_active": true, "kinetic_energy": "H 100%", "motion": "stretches N–H symmetrically"}, {"frequency_cm-1": 3482, "symmetry": "T2g", "relative_intensity": null, "raman_active": true, "kinetic_energy": "H 92%", "motion": "stretches N–H antisymmetrically"}, {"frequency_cm-1": 3491, "symmetry": "T1u", "relative_intensity": 100, "raman_active": false, "kinetic_energy": "H 92%", "motion": "stretches N–H antisymmetrically"}]}}, "structure": {"cell": {"a": 8.476}, "sites": [["Na", "4a", 0, 0, 0], ["Cr", "4b", 0.5, 0.5, 0.5], ["N", "8c", 0.25, 0.25, 0.25], ["H", "32f", 0.3195, 0.3195, 0.3195], ["F", "24e", 0.2744, 0, 0]], "relaxed_in": "r²SCAN+U (U = 1 eV on Cr)", "starting_structure": "a calculated one from the Materials Project"}, "ground_state": {"method": "r²SCAN+U", "program": "dft", "energy_above_hull_meV_per_atom": 0, "magnetic_order": "ferromagnetic", "kind_of_order_is_decided_in_this_method": false}, "notes_on_the_results": {"notes": ["By symmetry, the optical modes are 2A1g + 2Eg + 4T2g, seen in Raman spectra alone; 6T1u, seen in infrared spectra alone; and A2u + Eu + 2T1g + 2T2u, seen in neither.", "No line or strength counts as a value, since the structure is unstable.", "The Born charges, as means over directions and each element's atoms, are 1.20 for Na, 2.81 for Cr, −0.50 for N, 0.44 for H and −1.09 for F. A line's dipole needn't follow from the mean Born charges, since their principal values run from −1.55 to −0.85 for F. A flat surface's strongest phonon polariton, at which the permittivity is −1, lies at 3511 cm⁻¹.", "An imaginary frequency means that in r²SCAN+U the crystal would distort along that vibration. Moving the atoms along the vibration at 320i cm⁻¹ would lower the space group to I4/m, R-3 or C2/m, or further, depending on how its components are combined.", "The remaining notes are on the crystal's structure and ground state.", "The magnetic order is undecided, since the lowest states are too close to rank with confidence.", "The gap depends on the order: in r²SCAN+U and on the same k-points, another state, with opposed spins and no net moment, has a gap that is 0.07 eV wider."]}, "run_times": {"this_property": ["r²SCAN+U finite-difference Γ-point phonons with their ground state (18 atoms, 4×4×4 k-mesh, spin-polarised): 58 s on 16 vCPUs (AMD EPYC).", "r²SCAN+U single point with Berry-phase polarisation, 9 runs (18 atoms, 4×4×4 k-mesh, spin-polarised): 11 to 19 s each on 4 vCPUs (AMD EPYC), summing to 2.1 min.", "HSE06 single point (18 atoms, 16 k-points, spin-polarised): 11 s on 16 vCPUs (AMD EPYC).", "HSE06 DFPT permittivity and Born charges with their ground state (18 atoms, 16 k-points, further k-points of its own for the field's response, spin-polarised): 58 s on 16 vCPUs (AMD EPYC).", "Together these used 42 vCPU-minutes."]}}